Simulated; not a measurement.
{"formula": "PbH2F6", "space_group": "C2/c", "property": "refractive index and optical absorption", "method": {"name": "r²SCAN+rVV10 by independent particles, moved to HSE06's gap, without excitons, local fields, phonons or spin–orbit coupling", "program": "dft", "known_error": "In our tests on 54 crystals with direct gaps over 1.2 eV, it missed the refractive index measured below the gap by 3% on average, while Abbe numbers were about a quarter too high, and absorption near the edge was often only half the measured."}, "notes": ["Local fields would lower the index and the absorption most for light polarised perpendicular to its chains. If p, d or f levels of Pb form a band edge, spin–orbit coupling mixes them, which can brighten a weak or forbidden transition, though not one that parity forbids, and can shrink the spread between polarisations.", "The onsets rest on HSE06's gap, which is too narrow in such halides, and leave out excitons, which lower a real edge and so take back part of that error. In our tests on five, that gap lay from 1.5 eV under the measured edge of absorption to 0.3 above it.", "The remaining notes are on the crystal's structure and ground state.", "The gap of a halide in r²SCAN+rVV10 is typically 25 to 35% too narrow, by our tests."], "values": {"refractive_index_at_long_wavelengths": 1.6, "electronic_permittivity": 2.55, "refractive_index_at_589_nm": 1.62, "refractive_index_at_589_nm_by_polarisation": {"at 34° from a": 1.6, "along b": 1.6, "at 18° from c": 1.67}, "birefringence_at_long_wavelengths": 0.065, "birefringence_at_589_nm": 0.067, "abbe_number": 30, "onset_of_direct_absorption_at_1_per_μm_eV": 4.38, "onset_above_band_gap_eV": 0.03, "onset_of_direct_absorption_at_10_per_μm_eV": 4.82, "direct_absorption_at_589_nm_per_μm": 0, "efficiency_of_an_ideal_solar_cell_0.5_μm_thick_by_direct_absorption_percent": 0.0}, "structure": {"cell": {"a": 10.479, "b": 8.131, "c": 4.797, "beta": 106.61}, "sites": [["Pb", "4e", 0, 0.1645, 0.25], ["H", "8f", 0.1283, 0.3363, 0.8005], ["F", "8f", 0.1093, 0.058, 0.6503], ["F", "8f", 0.1075, 0.3743, 0.6001], ["F", "8f", 0.1439, 0.2719, 0.1034]], "relaxed_in": "r²SCAN+rVV10", "starting_structure": "a calculated one from the Alexandria database"}, "ground_state": {"method": "r²SCAN+rVV10", "program": "dft", "energy_above_hull_meV_per_atom": 42, "magnetic_order": "none"}, "notes_on_the_results": {"notes": ["Every transition is moved up by 1.41 eV, which makes the least direct gap 4.36 eV, as in HSE06. That is also its band gap.", "The transition across r²SCAN+rVV10's least direct gap, at Γ, is weak: its Kane energy 2|p|²/m is 0.59 eV, as a mean over polarisations. The first transition at that point whose mean Kane energy is 1 eV or more lies 2.80 eV higher.", "Some polarisation reaches 1 per μm at 4.36 eV, and at 4.56 eV all of them do, a spread of 0.20 eV. The first polarisation lies along b and the last at 6° from a, 90° apart.", "Up to 11 eV, the mean ε₂, smoothed by 0.1 eV, has peaks of 1.3 at 5.1 eV, 1.6 at 6.2 eV, 1.9 at 7.9 eV and 2.1 at 8.6 eV."]}, "run_times": {"this_property": ["HSE06 single point with band energies (18 atoms, 60 k-points, bands at 4 k-points): 26 s on 16 vCPUs (Intel Xeon).", "r²SCAN+rVV10 single point with independent-particle optics (18 atoms, 90 k-points, 105 bands, k·p interpolation between the k-points): 53 s on 4 vCPUs (Intel Xeon).", "r²SCAN+rVV10 single point with independent-particle optics (18 atoms, 90 k-points, 1 k-point for the optics, 27 empty bands): 37 s on 4 vCPUs (Intel Xeon).", "Together these used 13 vCPU-minutes."]}}